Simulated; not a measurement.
{"formula": "Ti8GeBi2", "space_group": "C2/m", "property": "electric field gradients and quadrupole couplings", "method": {"name": "r²SCAN", "program": "dft", "known_error": "In our tests on 74 crystals, none a known magnet or with a U, 83 quadrupole couplings lay typically 10% from the measured ones, but small ones can be far off, and in four salts with nearly degenerate d orbitals Fe's Mössbauer splittings were mostly 1.6 to 3 times too large."}, "notes": ["The gradients are for atoms at rest. Vzz is the tensor's principal value of largest size. A coupling is the size of eQVzz/h, for the isotope's tabulated quadrupole moment Q (Stone, IAEA, INDC(NDS)-0833, 2021, and for Bi arXiv:2503.19488). A site's number counts its element's sites in the structure's order. The gradients are calculated with harder PAW data than usual, which can change the gradients at elements other than Bi by about a tenth.", "Spin–orbit coupling is left out, which can move the gradients at and beside Bi. In our tests it moved some heavy elements' by next to nothing, and Bi's in Bi₂Se₃ by over half.", "The remaining notes are on the crystal's structure and ground state.", "r²SCAN can give a metal moments that are too large, or that the real one lacks, and can choose the wrong order."], "caution": "Some of these results are doubtful; see the notes after them.", "structure": {"cell": {"a": 15.948, "b": 4.774, "c": 5.251, "beta": 94.75}, "sites": [["Ti", "4i", 0.0852, 0, 0.5389], ["Ti", "4i", 0.1659, 0, 0.1079], ["Ti", "4i", 0.2655, 0, 0.6645], ["Ti", "4i", 0.4583, 0, 0.7462], ["Ge", "2a", 0, 0, 0], ["Bi", "4i", 0.3496, 0, 0.2084]], "relaxed_in": "r²SCAN", "starting_structure": "a calculated one from the Alexandria database"}, "values": {"sites": {"Ti1": {"Vzz_1e21_V_per_m2": -1.6, "asymmetry": 0.4, "isotope": "49Ti", "quadrupole_coupling_size_MHz": 9.54, "highest_NQR_line_MHz": 2.01}, "Ti2": {"Vzz_1e21_V_per_m2": -3.27, "asymmetry": 0.08, "isotope": "49Ti", "quadrupole_coupling_size_MHz": 19.6, "highest_NQR_line_MHz": 4.19}, "Ti3": {"Vzz_1e21_V_per_m2": -1.67, "asymmetry": 0.52, "isotope": "49Ti", "quadrupole_coupling_size_MHz": 10.0, "highest_NQR_line_MHz": 2.08}, "Ti4": {"Vzz_1e21_V_per_m2": 2.64, "asymmetry": 0.89, "isotope": "49Ti", "quadrupole_coupling_size_MHz": 15.7, "highest_NQR_line_MHz": 3.09}, "Ge": {"Vzz_1e21_V_per_m2": -4.88, "asymmetry": 0.99, "isotope": "73Ge", "quadrupole_coupling_size_MHz": 23.1, "highest_NQR_line_MHz": 3.53}, "Bi": {"Vzz_1e21_V_per_m2": -8.2, "asymmetry": 0.94, "Vzz_axis": "along b", "isotope": "209Bi", "quadrupole_coupling_size_MHz": 83.7, "highest_NQR_line_MHz": 12.9}}}, "ground_state": {"method": "r²SCAN", "program": "dft", "energy_above_hull_meV_per_atom": 80, "magnetic_order": "ferrimagnetic"}, "notes_on_the_results": {"notes": ["By Löwdin's projections, Bi's p orbital along the axis of Vzz holds 1.28 electrons, and the two across it 1.26 each on average. These counts move charge from anions to cations, so they compare only between sites with like neighbours, and to about 0.03 electron. In our tests an imbalance of under 0.2 electron followed the gradient poorly.", "At Ti1, Ti2, Ti3, Ti4 and Ge, a coarser mesh of k-points may change the gradient by up to a quarter, or by 0.04 × 10²¹ V/m² where it is small.", "The gradients are those of the magnetic state, whose order, uneven filling of the orbitals or slight distortion can give a site a gradient or an asymmetry that the structure's symmetry forbids. Where it makes a site's atoms differ, the largest is given. Vzz runs from −1.60 to −1.22 at Ti1, from −1.67 to −1.52 at Ti3 and from +1.96 to +2.64 at Ti4. An NQR line leaves out the hyperfine field of that order, which would split it.", "Where the asymmetry is near 1, Vzz's sign and axis say little.", "The remaining notes are on the crystal's structure and ground state.", "In its magnetic order, a distortion shifts atoms by up to 0.01 Å, which is averaged out in the structure that is given."]}, "run_times": {"this_property": ["r²SCAN single point with electric field gradients, 2 runs (11 atoms, spin-polarised, 800 eV cutoff): 6.9 min (480 k-points) and 9.8 min (972 k-points) on 16 vCPUs (Intel Xeon).", "r²SCAN single point (11 atoms, 480 k-points, spin-polarised): 2.8 min on 16 vCPUs (Intel Xeon).", "Together these used 5.2 vCPU-hours."]}}